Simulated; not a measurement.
{"formula": "Sr2Cu2CoO7", "space_group": "P1", "property": "Bader charges", "method": {"name": "r²SCAN+U (U = 2.3 eV on Co), with Bader's analysis of the density", "program": "our DFT code", "known_error": "In our tests on over 100 crystals, our DFT code's and VASP's mean charges of an element differed by 0.01 e in the median, and by about 0.3 e at most, in perchlorates, where our DFT code's match a calculation with all the electrons."}, "notes": ["Sites are numbered by element in the order of the structure's list, and are given only where an element's atoms differ by 0.05 e or more.", "A Bader charge is not an oxidation state: in a salt it's usually smaller, and in an alloy it also counts how the atoms share the space.", "Our own script averages the atoms' charges, and gives any maximum of the density on a bond between two like atoms of a non-metal or metalloid to those atoms.", "Electrons between the atoms, as in an electride, count as an atom's unless the density has a maximum there.", "The remaining notes are on the crystal's structure and ground state.", "r²SCAN+U can choose the wrong magnetic order, or give one to a crystal that really has none."], "caution": "The crystal's structure or ground state is in some doubt; see the notes after the results.", "values": {"mean_charges_e": {"Sr": 1.62, "Cu": 1.3, "Co": 1.6, "O": -1.06}, "charges_of_unlike_sites_e": {"O1": -1.17, "O2": -1.17, "O3": -1.11, "O4": -1.02, "O5": -0.98, "O6": -0.98, "O7": -1.02, "O8": -1.16, "O9": -1.16, "O10": -1.12, "O11": -1.01, "O12": -0.98, "O13": -0.98, "O14": -1.01}, "mean_basin_volumes_Å3": {"Sr": 15.4, "Cu": 9.3, "Co": 9.9, "O": 13.2}}, "structure": {"cell": {"a": 5.114, "b": 5.137, "c": 11.685, "alpha": 81.98, "beta": 85.23, "gamma": 89}, "sites": [["Sr", "1a", 0, 0, 0], ["Sr", "1a", 0.0805, 0.1362, 0.566], ["Sr", "1a", 0.4994, 0.5046, 0.9999], ["Sr", "1a", 0.5799, 0.6407, 0.566], ["Cu", "1a", 0.1088, 0.7019, 0.3783], ["Cu", "1a", 0.469, 0.9393, 0.1877], ["Cu", "1a", 0.6091, 0.2033, 0.3786], ["Cu", "1a", 0.9686, 0.4378, 0.1873], ["Co", "1a", 0.4953, 0.1365, 0.783], ["Co", "1a", 0.9942, 0.5043, 0.783], ["O", "1a", 0.0143, 0.5315, 0.9289], ["O", "1a", 0.068, 0.6234, 0.6371], ["O", "1a", 0.1262, 0.1588, 0.783], ["O", "1a", 0.2158, 0.7054, 0.1595], ["O", "1a", 0.2248, 0.2031, 0.1499], ["O", "1a", 0.3537, 0.4386, 0.416], ["O", "1a", 0.3608, 0.9366, 0.4067], ["O", "1a", 0.5156, 0.0179, 0.9287], ["O", "1a", 0.5694, 0.1098, 0.6372], ["O", "1a", 0.6239, 0.477, 0.783], ["O", "1a", 0.7186, 0.2041, 0.157], ["O", "1a", 0.7227, 0.7012, 0.151], ["O", "1a", 0.8539, 0.9392, 0.4149], ["O", "1a", 0.86, 0.4362, 0.4088]], "relaxed_in": "r²SCAN+U (U = 2.3 eV on Co)", "starting_structure": "a calculated one from the Materials Project"}, "ground_state": {"method": "r²SCAN+U", "program": "our DFT code", "energy_above_hull_meV_per_atom": 218, "magnetic_order": "ferromagnetic", "kind_of_order_is_decided_in_this_method": false}, "notes_on_the_results": {"notes": ["The remaining notes are on the crystal's structure and ground state.", "The crystal's relaxation began in space group Ima2 with 24 atoms in the primitive cell, and didn't keep that symmetry.", "The crystal comes out as a metal with its U, which suits insulators: a U favours moments, and an order of charges or orbitals that would open a gap can be missed."]}, "run_times": {"this_property": ["Our DFT code, r²SCAN+U single point with Bader charges (48 atoms, 196 k-points, spin-polarised): 12 min on 32 vCPUs (AMD EPYC)."]}}